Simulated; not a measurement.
{"formula": "C2H5N5", "space_group": "P2_1/c", "property": "orbital make-up of the electronic states", "method": {"name": "r²SCAN+rVV10, with Löwdin's projections of the states", "program": "our DFT code", "known_error": "In our tests on 61 crystals, our DFT code and VASP agreed within 0.05 eV on a centre and 1 point on a share nine times in ten, but another choice of orbitals often changes a share by 10 to 60% of itself, and typically moves a centre by 0.1 eV, or by 0.3 for an early metal's d and 0.7 for a metal's p."}, "notes": ["Our DFT code projects the states on free atoms' orbitals, made orthogonal by Löwdin's method, and our own script averages over energy, so counts and shares are approximate.", "A shell's centre is the mean energy of the middle 80% of its filled states, over all its element's atoms, and its marks are the means around their 10% and 90% points. Its count includes its share of the bonds, so a formally empty shell has one too.", "Energies are from the valence-band top, and states are counted down to −12 eV. A shell may have gaps between its marks, so its centre is a mean and needn't be a level. Weight in a distant band can pull a mark far out, and the centre too.", "The shares of the highest filled and the lowest empty state are means over any states that are degenerate with them. Those within 0.3 eV can differ, since a flatter band nearby can outweigh that state.", "The rest of the states lies in shells that aren't named, such as most elements' outer s, or in no orbital, as between the atoms.", "The remaining notes are on the crystal's structure and ground state.", "In a crystal of molecules, the gap in r²SCAN+rVV10 was typically 35 to 45% narrower than by G₀W₀ in our tests."], "caution": "Some of these results are doubtful; see the notes after them.", "values": {"filled_shells": {"C 2p": {"electrons_per_atom": 2.3, "centre_eV": -6.2, "lower_mark_eV": -10.9, "upper_mark_eV": -1.2}, "H 1s": {"electrons_per_atom": 0.5, "centre_eV": -7.61, "lower_mark_eV": -10.3, "upper_mark_eV": -4.5}, "N 2p": {"electrons_per_atom": 3.7, "centre_eV": -5.04, "lower_mark_eV": -10.1, "upper_mark_eV": -0.9}}, "shares_within_0.3_eV_of_the_valence_band_top_percent": {"N 2p": 76, "C 2p": 21, "H 1s": 1, "the rest": 3}, "shares_within_0.3_eV_of_the_conduction_band_bottom_percent": {"C 2p": 43, "N 2p": 42, "H 1s": 2, "the rest": 13}, "shares_of_the_highest_filled_state_percent": {"N 2p": 77, "C 2p": 20, "H 1s": 1, "the rest": 3}, "shares_of_the_lowest_empty_state_percent": {"C 2p": 42, "N 2p": 42, "H 1s": 1, "the rest": 15}}, "structure": {"cell": {"a": 6.045, "b": 5.911, "c": 12.276, "beta": 114.71}, "sites": [["C", "4e", 0.1336, 0.1877, 0.1535], ["C", "4e", 0.1607, 0.0604, 0.9047], ["H", "4e", 0.1509, 0.5323, 0.1632], ["H", "4e", 0.2507, 0.5659, 0.0079], ["H", "4e", 0.2877, 0.5722, 0.8804], ["H", "4e", 0.3418, 0.1325, 0.9456], ["H", "4e", 0.4282, 0.1046, 0.7212], ["N", "4e", 0.042, 0.6709, 0.6499], ["N", "4e", 0.1142, 0.6648, 0.4051], ["N", "4e", 0.2325, 0.5143, 0.6885], ["N", "4e", 0.2471, 0.1123, 0.6637], ["N", "4e", 0.2905, 0.6666, 0.9507]], "relaxed_in": "r²SCAN+rVV10", "starting_structure": "a measured one from the Crystallography Open Database"}, "ground_state": {"method": "r²SCAN+rVV10", "program": "our DFT code", "energy_above_hull_meV_per_atom": 218, "magnetic_order": "none"}, "notes_on_the_results": {"notes": ["What a shell has below the lowest energy that is counted, as in the 2s bands of N, O and F, is left out, so its count can be short. That limit may run through a band here, so the marks and centres of C 2p, H 1s and N 2p may depend on it.", "The remaining notes are on the crystal's structure and ground state.", "Another structure of this formula, a measured one (COD 2017503) in space group P3_1, made of separate C₂H₅N₅ molecules whose atoms are bonded differently, lies 12 meV per atom below the crystal."]}, "run_times": {"this_property": ["Our DFT code, r²SCAN+rVV10 single point with density of states (48 atoms, 60 k-points, 450-point k-mesh for the density of states): 78 s on 16 vCPUs (Intel Xeon)."]}}